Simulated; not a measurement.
{"formula": "Pb2ScTaO6", "space_group": "Fm-3m", "property": "surface energy and band edges", "of": {"face": "(3 1 1)", "termination": "half a plane of Sc, with PbO3 at 0.61 Å beneath it as cut"}, "method": {"name": "r²SCAN on a slab", "program": "dft"}, "notes": ["The cut leaves half of one plane on each side, and a face that ends in a whole plane can have very different values.", "The cut breaks 25.5 Pb–O (2.88 Å), 5.5 Sc–O (2.08 Å) and 3.6 Ta–O (1.98 Å) bonds per nm², for the two new faces together.", "The slab is bare and stoichiometric. A learned potential (PET-OMat) chose its cut and starting positions, from which r²SCAN relaxed it, with its middle held.", "The values leave out spin–orbit coupling.", "The remaining notes are on the crystal's structure and ground state.", "A real form can lie above another if it is made at high pressure or temperature. DFT can also misrank two forms, as r²SCAN puts rutile above anatase, and hcp Co above bcc.", "In a wide-gap oxide of Ti, V, Nb, Ta, Mo or W, the gap in r²SCAN is typically 0 to 15% below the measured edge of absorption, by our tests.", "With spin–orbit coupling a gap in r²SCAN is usually too narrow, so it needn't be nearer the real one than the gap without."], "caution": "Some of these results are doubtful; see the notes after them.", "structure": {"cell": {"a": 8.132}, "sites": [["Pb", "8c", 0.25, 0.25, 0.25], ["Sc", "4a", 0, 0, 0], ["Ta", "4b", 0.5, 0.5, 0.5], ["O", "24e", 0.2563, 0, 0]], "relaxed_in": "r²SCAN", "starting_structure": "a calculated one from the Materials Project", "slab": {"atoms": 160, "thickness_A": 19.6, "surface_cell": {"a": 9.96, "b": 11.5, "gamma": 73.2}}}, "values": {"surface_energy_J_per_m2": null, "ionisation_energy_eV": null, "electron_affinity_eV": null}, "ground_state": {"method": "r²SCAN", "program": "dft", "energy_above_hull_meV_per_atom": 37, "magnetic_order": "none"}, "notes_on_the_results": {"notes": ["More than 3.5 Å below the face, neighbouring atoms move 0.6 Å against each other as the slab relaxes, so it may no longer be a piece of this crystal. So its figures are unreliable, and none is given as a value.", "The remaining notes are on the crystal's structure and ground state.", "Another structure of this formula, one from our own calculations in space group R3, lies 25 meV per atom below the crystal."], "on_the_method": {"known_error": "None applies, since it gives no value."}}, "run_times": {"this_property": ["The learned potential PET-OMat, first guess at the structure, which DFT may not use (10 atoms): 9 s on 4 vCPUs (AMD EPYC).", "The learned potential PET-OMat, screening and relaxations of candidate slabs, 4 runs (at most 128 atoms): from 2.7 min (1 face) to 7.7 min (8 faces) on 16 vCPUs (AMD EPYC), summing to 18 min.", "r²SCAN relaxation in a fixed cell (40 atoms, 6 k-points, cell with vacuum, 7 steps): 65 s on 4 vCPUs (Intel Xeon 6975P-C).", "r²SCAN single point, 2 runs: 6 s (10 atoms, 108 k-points) and 41 s (40 atoms, 12 k-points, cell with vacuum) on 4 vCPUs.", "r²SCAN relaxation in a fixed cell, 5 runs (cell with vacuum): from 28 s (60 atoms, 6 k-points, 9 steps) to 2.5 min (160 atoms, 4 k-points, 11 steps) on 16 vCPUs (AMD EPYC), summing to 5.8 min.", "r²SCAN single point, 5 runs (cell with vacuum): from 19 s (60 atoms, 12 k-points) to 73 s (160 atoms, 6 k-points) on 16 vCPUs (AMD EPYC), summing to 3.4 min.", "r²SCAN single point, 3 runs: from 18 s (20 atoms, 72 k-points) to 23 s (40 atoms, 6 k-points, cell with vacuum) on 4 vCPUs (AMD EPYC), summing to 59 s.", "r²SCAN single point with band energies, 3 runs (cell with vacuum): from 40 s (60 atoms, 12 k-points, bands at 22 k-points) to 4.0 min (160 atoms, 6 k-points, bands at 14 k-points) on 16 vCPUs (AMD EPYC), summing to 5.8 min.", "r²SCAN single point with band energies (10 atoms, 4×4×4 k-mesh, bands at 1 k-point): 5 s on 4 vCPUs (AMD EPYC).", "HSE06 single point (10 atoms, 4×4×4 k-mesh): 10 s on 16 vCPUs (Intel Xeon).", "HSE06 single point (40 atoms, 6 k-points, cell with vacuum): 41 s on 16 vCPUs (AMD EPYC).", "Together these used 9.2 vCPU-hours.", "These runs were for 3 cuts of its faces together."]}}